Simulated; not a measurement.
{"formula": "InGaN2", "space_group": "I-42d", "property": "point defect", "of": {"defect": "N vacancy"}, "method": {"name": "DD-RSH-CAM supercell at one k-point, with the atoms held where r²SCAN left them after a search in PBEsol, and corrected for its size", "program": "VASP 6.6.1, with our DFT code for the band gap and the permittivities, and pydefect 0.10.1 for the correction", "known_error": "Seven anion vacancies' levels were 0.2 eV from measured ones on average."}, "notes": ["Charges from +3 to +1 were calculated, in a supercell of 64 atoms whose images lie 9.5 Å apart. There, at one mean-value k-point, away from Γ, VASP relaxed seven defect structures with PBEsol, and then, with r²SCAN, the best at each charge that the defect held. A relaxation stops, often at its first step in the second functional, once it is predicted to gain under 4 meV more in the first or 8 meV in the second, and that gain is counted. One that runs out of steps may have up to 50 meV left. The size correction (after Kumagai and Oba) uses a static permittivity of 12.0 to 12.3 by axis."], "caution": "Some of these results are doubtful; see the notes after them.", "structure": {"cell": {"a": 4.771, "c": 9.364}, "sites": [["In", "4a", 0, 0, 0], ["Ga", "4b", 0, 0, 0.5], ["N", "8d", 0.2863, 0.25, 0.125]], "relaxed_in": "r²SCAN", "starting_structure": "a calculated one from the Alexandria database"}, "values": {"host_band_gap_eV": 1.6, "stable_charges": [3, 2, 1, 0], "further_charges_may_be_stable": true, "transition_levels": [{"charges": "+3/+2", "above_valence_band_eV": 0.44, "below_conduction_band_eV": 1.16}, {"charges": "+2/+1", "above_valence_band_eV": 0.5, "below_conduction_band_eV": 1.1}, {"charges": "+1/0", "above_valence_band_eV": 1.59, "below_conduction_band_eV": 0.01, "kind": "shallow donor"}]}, "ground_state": {"method": "r²SCAN", "program": "our DFT code", "energy_above_hull_meV_per_atom": 33, "magnetic_order": "none"}, "notes_on_the_results": {"notes": ["VASP then ran DD-RSH-CAM on three of the defect's structures and on the perfect cell, with the atoms held. Those are the states that were stable in r²SCAN or might become so, and the hybrid hasn't tested any other charge. The valence-band top is the perfect cell's highest level, moved by r²SCAN's step from its k-point to the true top, and the gap of 1.6 eV is DD-RSH-CAM's by our DFT code. DD-RSH-CAM's share of exact exchange falls from 100% at short range to 14% at long range, which is the inverse of the crystal's electronic permittivity, and is half way between at 0.4 Å.", "As the Fermi level rises through the gap, the defect's charge goes from +3 to +2, then +1, then 0. (+3/+2) lies 0.44 eV above the valence-band top and 1.16 eV below the conduction-band bottom. (+2/+1) lies 0.50 eV above the valence-band top and 1.10 eV below the conduction-band bottom. (+1/0) is shallow: no supercell had that charge, and a hydrogen-like model with a calculated band mass of 0.11 free-electron masses binds it by roughly 0.01 eV. No negative state was found to be stable in the gap.", "Counting from the valence-band top, the study from r²SCAN's energies, in HSE06's gap of 1.5 eV, has (+3/+2) at 0.22 eV; (+2/+1) at 0.31 eV; (+1/0) shallow, about 0.01 eV from the conduction-band bottom by a hydrogen-like model. That puts (+3/+2) 1.27 eV and (+2/+1) 1.19 eV below HSE06's conduction-band bottom.", "At a charge of +3, its 2 nearest Ga (at first 1.96 Å away) move about 0.4 Å outwards, and its 2 nearest In (at first 2.16 Å away) move about 0.3 Å outwards. At a charge of +2, with one unpaired electron and 55% of the atoms' spin on two In and four N, its 2 nearest Ga (at first 1.96 Å away) move about 0.35 Å outwards, and its 2 nearest In (at first 2.16 Å away) move about 0.05 Å outwards. At a charge of +1, its 2 nearest Ga (at first 1.96 Å away) move about 0.2 Å outwards, and its 2 nearest In (at first 2.16 Å away) move about 0.15 Å inwards.", "No run was made at a charge of 0, so a deeper state there isn't ruled out. No run was made at a negative charge, since the search stops where PBEsol shows no level of the defect's own for more electrons, so such a state isn't ruled out.", "A shallow level's depth isn't the hybrid's own, since the model takes its mass and permittivity from the study in r²SCAN. The charge +2 is stable by only 0.03 eV, which is within this method's error, so it may not be stable at all.", "The remaining notes are on the crystal's structure and ground state.", "At its size, the gap in r²SCAN is typically 20 to 40% too narrow, by our tests, and can be under half the real one."]}, "run_times": {"this_property": ["Our DFT code, r²SCAN DFPT permittivity and Born charges with their ground state (8 atoms, 400 k-points, further k-points of its own for the field's response): 96 s on 4 vCPUs (AMD EPYC 7R13).", "Our DFT code, RPA@r²SCAN dielectric matrix at one q-point with its ground state (8 atoms, 9 k-points, 956 empty bands, 150 eV screening cutoff): 20 s on 16 vCPUs (AMD EPYC).", "Our DFT code, DD-RSH-CAM single point (8 atoms, 147 k-points): 14 min on 16 vCPUs (AMD EPYC).", "Our DFT code, r²SCAN single point (8 atoms, 5×5×5 k-mesh): 7 s on 4 vCPUs (AMD EPYC).", "Our DFT code, HSE06 single point (8 atoms, 147 k-points): 8.5 min on 16 vCPUs (AMD EPYC).", "Our DFT code, r²SCAN single point with band energies (8 atoms, 6×6×6 k-mesh, bands at 4 k-points): 8 s on 4 vCPUs (AMD EPYC).", "Our DFT code, r²SCAN DFPT Γ-point phonons, permittivity and Born charges with their ground state (8 atoms, 400 k-points, further k-points of its own for the field's response): 30 s on 16 vCPUs (AMD EPYC).", "pydefect, finite-size charge corrections, 13 runs: 2 to 3 s each on 4 vCPUs, summing to 29 s.", "Its runs, timed or not, include those on the perfect crystal, and the semilocal search for the defect's structures."]}}